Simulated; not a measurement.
{"formula": "ZnTe", "crystal": "ZnTe", "space_group": "F-43m", "property": "how much a point defect lowers the lattice thermal conductivity", "of": {"defect": "Mg on Zn's site", "site": "4a (0, 0, 0)", "charge": 0, "unpaired_electrons": 0, "guest's_distance_from_that_site_in_r²SCAN_Å": 0.0, "masses_amu": {"Mg": 24.3, "Zn": 65.4}, "1e20_per_cm3_as_percent_of_the_atoms": 0.29}, "series": ["Defects on Zn's site in ZnTe, at a charge of 0, as scatterers of heat", "Mg on Zn's site in ZnTe, at each charge, as a scatterer of heat", "Mg on Zn's site in different crystals, at a charge of 0, as a scatterer of heat"], "method": {"programs": "VASP 6.6.1 for the forces, phono3py 4.13 for three-phonon scattering and the Boltzmann equation, FourPhonon 1.3 for four-phonon scattering, and our own scripts for the sum over the three lowest branches, isotope scattering (by Tamura's formula), relaxations, force constants and T-matrix", "steps": ["The defect's spin and starting structure were taken from a separate search of ours in VASP, among several structures. By that search's energies in r²SCAN+rVV10, set against HSE06's band edges, this is its stable charge for Fermi levels from 0 to 2.32 eV above the valence-band top, in a gap of 2.32 eV.", "It was relaxed in r²SCAN in supercells of 64 and 216 sites, and from r²SCAN's structure in HSE06 and in PBEsol in 64, each at that method's own lattice constants. Since one k-point can distort a defect in the small supercell, r²SCAN relaxed it there with 4 symmetric ones, and the force that one alone then leaves was taken out of the other two methods' relaxations. Its distances and stretching constants are given for the large supercell in r²SCAN, and for the small one in the other two.", "In each of those, force constants were calculated for the guest and its first neighbours, and for any far-moved or spin-bearing atoms and their neighbours, by moves of ±0.02 Å, with symmetry used for equivalent atoms. In r²SCAN's small supercell that was done for the nearest 17 atoms, out to about the second neighbours, and every method takes the outer ones' part from there. HSE06 and PBEsol take the change from the small supercell to the large one from r²SCAN. Further out, to about 12 Å, the change in the force constants comes from the defect's strain and the pure crystal's third-order constants.", "Each phonon's rate of scattering is the T-matrix's, which holds to all orders for one defect in an endless crystal (after Mingo and others, 2010). It's averaged over the defect's orientations, multiplied by the concentration, and added to the phonon's other rates. A rate that is given for a frequency is a weighted mean over the phonons within about 12% of it, each scaled to it as the fourth power (or within about 20% and as the square, for the pure crystal's). So near a sharp resonance it can be far from the rate at that very frequency. Mass and bonds interfere, so their separate parts don't add up to the whole. A resonance here is a frequency at which one scattering channel's phase shift rises through an odd multiple of π/2, where that channel scatters as strongly as it can. It may be sharp or very broad, and is counted only if the shift goes on by at least 0.1π before it falls back. The shifts are found with the crystal's spectrum smoothed over about 0.2% of its highest frequency, so a resonance that needs a sharper feature of that spectrum, such as a flat band's edge, isn't counted. In 200 tests on coarser grids of frequencies and wavevectors, 96% gave the same result within 3%. In the others the lowest resonance moved by up to 60%, or was found on only one grid.", "The pure crystal was relaxed in each method, at 0 K and with no thermal expansion. HSE06's was relaxed in r²SCAN with the hybrid's change in the forces and stress added, as found in a supercell of 64 atoms.", "Its harmonic force constants come from moving each atom by ±0.02 Å, in r²SCAN in a supercell of 216 atoms. HSE06's and PBEsol's are those, plus the method's own difference from r²SCAN in 64 atoms. Each supercell has one k-point, away from Γ, and a cutoff of 420 eV. The dipoles' long-range part has VASP's Born charges in PBEsol, and the electronic permittivity in r²SCAN from our DFT code. It's multiplied by 1.06 in HSE06 and 0.84 in PBEsol, as fitted to their distant force constants.", "Its third- and fourth-order constants were fitted to the forces in small, randomly shaken supercells, in r²SCAN and in PBEsol. HSE06 has no fit of its own. It takes r²SCAN's, with the third order multiplied by 0.99, the ratio of the two methods' cubic forces in one shaken supercell.", "The conductivity is the lattice's alone, with three-phonon, four-phonon and natural isotope scattering, and is a mean over directions unless one is named. Relaxation times were summed over a mesh of 29,791 wavevectors, except in the three lowest branches, which our own script summed over 6,000 distinct ones that crowd towards Γ. There the three- and four-phonon rates are interpolated, with the three-phonon ones near Γ calculated on meshes two and four times as fine. For longer waves than were calculated, both are taken to fall as the square of the frequency. What the full solution of the Boltzmann equation adds to the relaxation times' result was taken from a mesh of 9,261 wavevectors, and the tunnelling between branches was added."], "known_error": "This method missed our pass mark against measurements at 300 K. For 11 impurities that give few free carriers, r²SCAN's added thermal resistivity is typically off by a factor of 1.6, either way, where the mark was 1.5. The worst three are off by 2.5 to 3, and the conductivity itself typically by 22%. Of 21 pairs of their samples that differ clearly, 15 are in the right order. A twelfth impurity gave no result. The change in the force constants is cut off beyond the nearest atoms, in every method alike. Against r²SCAN's own forces for a frozen sound wave, on ten dopants, that put the bonds' part of the scattering off by about 10% in the middle of the acoustic band, and by a typical factor of 1.5 (2.7 at worst) at the lowest frequencies tested, either way. Against published calculations of 12 defects, r²SCAN's added resistivity is within 40% for nine. For three shallow dopants it's about two to four times smaller than theirs, which we haven't explained."}, "results": {"r²SCAN": {"mean_conductivity_at_300_K_W_per_m_K": {"pure": 18.3, "1e17 per cm³": 18.2, "1e18 per cm³": 18.2, "1e19 per cm³": 18.0, "1e20 per cm³": 16.4, "1e21 per cm³": 9.95}, "defects_per_cm3_that_lower_it_by": {"a tenth": 1e+20, "half": "over 1e21"}, "with_1e20_defects_per_cm3": {"fall_at_300_K_percent": 10, "added_thermal_resistivity_at_300_K_m_K_per_kW": 6.1, "conductivity_at_300_K_with_part_of_the_scattering_W_per_m_K": {"the change of mass alone": 17.3, "the change of the bonds alone": 16.7}, "other_conductivities_W_per_m_K": {"at 200 K": {"pure": 29.7, "with_defects": 25.2}, "at 400 K": {"pure": 12.8, "with_defects": 11.9}, "at 600 K": {"pure": 7.64, "with_defects": 7.31}, "with boundaries that limit free paths to 20 nm, at 300 K": {"pure": 3.06, "with_defects": 2.92}, "with boundaries that limit free paths to 100 nm, at 300 K": {"pure": 6.65, "with_defects": 6.14}, "with boundaries that limit free paths to 1000 nm, at 300 K": {"pure": 13.0, "with_defects": 11.7}}, "below_which_half_of_the_heat_is_carried_by_relaxation_times_at_300_K": {"frequency_THz": {"pure": 1.0}, "free_path_nm": {"pure": 380}}, "mean_scattering_rates_of_phonons_at_300_K_per_ns": {"0.5 THz": {"by_the_defects": 0.028, "by_their_mass_alone": 0.0093, "by_their_bonds_alone": 0.02, "in_the_pure_crystal": 3.7}, "1 THz": {"by_the_defects": 0.82, "by_their_mass_alone": 0.22, "by_their_bonds_alone": 0.8, "in_the_pure_crystal": 6.8}, "1.5 THz": {"by_the_defects": 8.9, "by_their_mass_alone": 2.7, "by_their_bonds_alone": 15, "in_the_pure_crystal": 49}, "2 THz": {"by_the_defects": 7.7, "by_their_mass_alone": 12, "by_their_bonds_alone": 7.4, "in_the_pure_crystal": 67}}}, "lowest_resonance": "none up to 2.9 THz, below which over 90% of the pure crystal's heat is carried", "the_guest's_neighbours": [{"to": "4 Te", "distance_Å": 2.76, "stretching_constant_eV_per_Å2": 3.8}], "Zn's_neighbours_in_the_pure_crystal": [{"to": "4 Te", "distance_Å": 2.65, "stretching_constant_eV_per_Å2": 3.4}], "principal_stiffnesses_against_moving_that_atom_alone_eV_per_Å2": {"Mg": [5.6, 5.6, 5.6], "Zn in the pure crystal": [5.2, 5.2, 5.2]}}, "HSE06": {"mean_conductivity_at_300_K_W_per_m_K": {"pure": 17.5, "1e17 per cm³": 17.5, "1e18 per cm³": 17.5, "1e19 per cm³": 17.3, "1e20 per cm³": 15.8, "1e21 per cm³": 9.72}, "defects_per_cm3_that_lower_it_by": {"a tenth": 1.1e+20, "half": "over 1e21"}, "with_1e20_defects_per_cm3": {"fall_at_300_K_percent": 9.5, "added_thermal_resistivity_at_300_K_m_K_per_kW": 6.0, "conductivity_at_300_K_with_part_of_the_scattering_W_per_m_K": {"the change of mass alone": 16.6, "the change of the bonds alone": 16.0}, "other_conductivities_W_per_m_K": {"at 200 K": {"pure": 28.4, "with_defects": 24.3}, "at 400 K": {"pure": 12.2, "with_defects": 11.4}, "at 600 K": {"pure": 7.27, "with_defects": 6.98}, "with boundaries that limit free paths to 20 nm, at 300 K": {"pure": 2.95, "with_defects": 2.84}, "with boundaries that limit free paths to 100 nm, at 300 K": {"pure": 6.41, "with_defects": 5.97}, "with boundaries that limit free paths to 1000 nm, at 300 K": {"pure": 12.5, "with_defects": 11.4}}, "below_which_half_of_the_heat_is_carried_by_relaxation_times_at_300_K": {"frequency_THz": {"pure": 1.0}, "free_path_nm": {"pure": 390}}, "mean_scattering_rates_of_phonons_at_300_K_per_ns": {"0.5 THz": {"by_the_defects": 0.031, "by_their_mass_alone": 0.0096, "by_their_bonds_alone": 0.023, "in_the_pure_crystal": 3.7}, "1 THz": {"by_the_defects": 0.85, "by_their_mass_alone": 0.23, "by_their_bonds_alone": 0.82, "in_the_pure_crystal": 6.9}, "1.5 THz": {"by_the_defects": 8.4, "by_their_mass_alone": 2.8, "by_their_bonds_alone": 15, "in_the_pure_crystal": 51}, "2 THz": {"by_the_defects": 6.7, "by_their_mass_alone": 12, "by_their_bonds_alone": 7.6, "in_the_pure_crystal": 69}}}, "lowest_resonance": "none up to 2.8 THz, below which over 90% of the pure crystal's heat is carried", "the_guest's_neighbours": [{"to": "4 Te", "distance_Å": 2.75, "stretching_constant_eV_per_Å2": 3.7}], "Zn's_neighbours_in_the_pure_crystal": [{"to": "4 Te", "distance_Å": 2.66, "stretching_constant_eV_per_Å2": 3.4}], "principal_stiffnesses_against_moving_that_atom_alone_eV_per_Å2": {"Mg": [5.5, 5.5, 5.5], "Zn in the pure crystal": [5.2, 5.2, 5.2]}}, "PBEsol": {"mean_conductivity_at_300_K_W_per_m_K": {"pure": 21.6, "1e17 per cm³": 21.6, "1e18 per cm³": 21.6, "1e19 per cm³": 21.1, "1e20 per cm³": 17.8, "1e21 per cm³": 9.11}, "defects_per_cm3_that_lower_it_by": {"a tenth": 5e+19, "half": 6.4e+20}, "with_1e20_defects_per_cm3": {"fall_at_300_K_percent": 18, "added_thermal_resistivity_at_300_K_m_K_per_kW": 9.9, "conductivity_at_300_K_with_part_of_the_scattering_W_per_m_K": {"the change of mass alone": 20.5, "the change of the bonds alone": 17.8}, "other_conductivities_W_per_m_K": {"at 200 K": {"pure": 36.4, "with_defects": 26.8}, "at 400 K": {"pure": 14.7, "with_defects": 12.9}, "at 600 K": {"pure": 8.43, "with_defects": 7.82}, "with boundaries that limit free paths to 20 nm, at 300 K": {"pure": 2.9, "with_defects": 2.74}, "with boundaries that limit free paths to 100 nm, at 300 K": {"pure": 6.35, "with_defects": 5.74}, "with boundaries that limit free paths to 1000 nm, at 300 K": {"pure": 13.5, "with_defects": 11.6}}, "below_which_half_of_the_heat_is_carried_by_relaxation_times_at_300_K": {"frequency_THz": {"pure": 0.91}, "free_path_nm": {"pure": 560}}, "mean_scattering_rates_of_phonons_at_300_K_per_ns": {"0.5 THz": {"by_the_defects": 0.049, "by_their_mass_alone": 0.01, "by_their_bonds_alone": 0.042, "in_the_pure_crystal": 3.5}, "1 THz": {"by_the_defects": 1.7, "by_their_mass_alone": 0.26, "by_their_bonds_alone": 2.1, "in_the_pure_crystal": 6.1}, "1.5 THz": {"by_the_defects": 17, "by_their_mass_alone": 3.7, "by_their_bonds_alone": 28, "in_the_pure_crystal": 62}, "2 THz": {"by_the_defects": 7.8, "by_their_mass_alone": 10, "by_their_bonds_alone": 11, "in_the_pure_crystal": 83}}}, "lowest_resonance": "none up to 2.5 THz, below which over 90% of the pure crystal's heat is carried", "the_guest's_neighbours": [{"to": "4 Te", "distance_Å": 2.74, "stretching_constant_eV_per_Å2": 3.9}], "Zn's_neighbours_in_the_pure_crystal": [{"to": "4 Te", "distance_Å": 2.63, "stretching_constant_eV_per_Å2": 3.7}], "principal_stiffnesses_against_moving_that_atom_alone_eV_per_Å2": {"Mg": [5.6, 5.6, 5.6], "Zn in the pure crystal": [5.5, 5.5, 5.5]}}}, "agreement": "At 300 K, 1e20 of these defects per cm³ lower the mean conductivity by 10% in r²SCAN, 9.5% in HSE06 and 18% in PBEsol. So the methods roughly agree on the added resistivity, whose largest value is 1.65 times the smallest. Beside that of the Zn that it replaces, the guest's mean stiffness is 8% higher in r²SCAN, 7% higher in HSE06 and 2% higher in PBEsol. In every method the change of the bonds alone scatters more than that of mass. None of them has a resonance in the range that was searched.", "structure": {"host": {"cell_in_Å": {"r²SCAN": {"a": 6.114}, "HSE06": {"a": 6.138}, "PBEsol": {"a": 6.071}}, "sites_in_r²SCAN": [["Zn", "4a", 0.0, 0.0, 0.0], ["Te", "4c", 0.25, 0.25, 0.25]], "starting_structure": "a measured one from the Crystallography Open Database"}, "the_guest's_place_in_r²SCAN_as_fractions_of_the_cell": [0.0, 0.0, 0.0], "nearby_atoms_in_r²SCAN_in_Å_from_the_guest_with_x_along_a_and_y_in_the_plane_of_a_and_b": [["Mg", 0.0, 0.0, 0.0], ["Te", 1.59, 1.59, 1.59], ["Te", -1.59, -1.59, 1.59], ["Te", -1.59, 1.59, -1.59], ["Te", 1.59, -1.59, -1.59], ["Zn", 3.08, 3.08, 0.0], ["Zn", -3.08, -3.08, 0.0], ["Zn", -3.08, 0.0, -3.08], ["Zn", 0.0, 3.08, -3.08], ["Zn", 3.08, 0.0, 3.08], ["Zn", 0.0, -3.08, 3.08], ["Zn", 3.08, -3.08, 0.0], ["Zn", 0.0, -3.08, -3.08], ["Zn", 3.08, 0.0, -3.08], ["Zn", -3.08, 3.08, 0.0], ["Zn", -3.08, 0.0, 3.08], ["Zn", 0.0, 3.08, 3.08]]}, "notes": {"on all the methods": ["These values are for this defect alone, spread at random, with no clusters or precipitates. The higher concentrations may be far more than the crystal can dissolve.", "Spin–orbit coupling is left out.", "In r²SCAN, the added resistivity at 1e20 per cm³ changes by 0.72% without the finest mesh of wavevectors, by relaxation times, and by 15% if the second neighbours' own force constants come from the strain alone. So the change in the bonds reaches far, and some of it probably lies beyond the atoms that were moved.", "The pure crystal's own force constants and scattering rates were calculated once beforehand, in 942 core-hours, which the runs below leave out."]}, "run_times": ["r²SCAN relaxation in VASP, 2 runs (64 to 216 atoms): 1,555 to 5,330 s each on 32 vCPUs (AMD EPYC, Intel Xeon).", "r²SCAN relaxation in VASP (64 atoms): 264 s on 16 vCPUs (AMD EPYC).", "r²SCAN force constants in VASP, 2 runs (64 atoms): 861 to 3,353 s each on 16 vCPUs (AMD EPYC).", "the change in the force constants, and the supercell's stability, 8 runs: 1 to 2 s each on 4 vCPUs (AMD EPYC).", "r²SCAN force constants in VASP, 2 runs (216 atoms): 7,250 to 11,332 s each on 32 vCPUs (AMD EPYC, Intel Xeon).", "the T-matrix, and the Boltzmann equation in phono3py, 3 runs: 282 to 448 s each on 16 vCPUs (AMD EPYC, Intel Xeon).", "the scattering's phase shifts, for any resonances, 3 runs: 73 to 102 s each on 16 vCPUs (Intel Xeon).", "HSE06 relaxation in VASP (64 atoms): 1,071 s on 32 vCPUs (Intel Xeon).", "HSE06 force constants in VASP, 2 runs (64 atoms): 2,251 to 2,281 s each on 32 vCPUs (AMD EPYC).", "PBEsol relaxation in VASP (64 atoms): 310 s on 16 vCPUs (AMD EPYC).", "PBEsol force constants in VASP (64 atoms): 808 s on 16 vCPUs (AMD EPYC)."]}